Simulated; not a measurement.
{"formula": "C16H12MnN2O4", "space_group": "P-1", "property": "magnetic ordering temperature, exchange couplings and magnons", "method": {"name": "r²SCAN+rVV10 fit to collinear orders' energies, with a classical Monte Carlo", "program": "The DFT code and UppASD 6.0.2", "known_error": "On insulators in our tests, it came within a quarter of the measured ordering temperature for 8 of 17, and was mostly too high."}, "notes": ["The couplings are from the energies of collinear orders, with the relaxed crystal held. 14 runs were made, in cells of up to 70 atoms. The k-meshes have 16 to 18 points.", "The Curie–Weiss temperature is much rougher than an ordering temperature, and can have the wrong sign where couplings compete.", "A coupling's neighbours are the number of such pairs that an atom of its first site has, on average.", "With the same couplings, quantum spins S would have mean-field and Curie–Weiss temperatures (S + 1)/S times as large as these classical ones.", "For Cr, Mn, Fe and Ni, r²SCAN's couplings are about 1.2 to 2.2 times too strong (judging by Alaei et al., arXiv:2504.15764). Classical spins order too low, which partly hides that in the temperature.", "The remaining notes are on the crystal's structure and ground state.", "Without a U, the gap in r²SCAN+rVV10 of a compound with moments on an open d shell can be several times too narrow.", "r²SCAN+rVV10 can choose the wrong magnetic order, or give one to a crystal that really has none."], "caution": "Some of these results are doubtful; see the notes after them.", "structure": {"cell": {"a": 4.914, "b": 7.838, "c": 9.495, "alpha": 69.05, "beta": 79.76, "gamma": 74.23}, "sites": [["N", "2i", 0.0412, 0.8127, 0.8503], ["H", "2i", 0.0746, 0.5218, 0.5915], ["H", "2i", 0.136, 0.7397, 0.3512], ["H", "2i", 0.2514, 0.5176, 0.1716], ["H", "2i", 0.2754, 0.3137, 0.0172], ["H", "2i", 0.3557, 0.9262, 0.7035], ["H", "2i", 0.3944, 0.1827, 0.5214], ["Mn", "1a", 0, 0, 0], ["C", "2i", 0.059, 0.607, 0.6619], ["C", "2i", 0.1216, 0.415, 0.2068], ["C", "2i", 0.1286, 0.3068, 0.1175], ["C", "2i", 0.2203, 0.8297, 0.7248], ["C", "2i", 0.2317, 0.7355, 0.623], ["C", "2i", 0.3385, 0.7696, 0.3529], ["C", "2i", 0.4111, 0.7751, 0.4806], ["C", "2i", 0.5027, 0.8167, 0.2027], ["O", "2i", 0.2487, 0.1601, 0.8092], ["O", "2i", 0.3783, 0.8282, 0.0924]], "relaxed_in": "r²SCAN+rVV10", "starting_structure": "a measured one from the Crystallography Open Database"}, "values": {"neel_temperature_K": 3.9, "mean_field_temperature_K": 23, "curie_weiss_temperature_K": -22, "model_keeps_the_order": true, "magnon_bandwidth_meV": 2.5, "fastest_magnon_speed_km_per_s": 1.8, "mean_spins_with_what_they_induce_μB": {"Mn": 5.0}, "chief_couplings": [{"pair": "Mn–Mn", "distance_Å": 4.91, "neighbours": 2, "spins": "opposed", "J_meV": -2.93}, {"pair": "Mn–Mn", "distance_Å": 9.49, "neighbours": 2, "spins": "parallel", "J_meV": 0.1}]}, "ground_state": {"method": "r²SCAN+rVV10", "program": "dft", "energy_above_hull_meV_per_atom": 219, "magnetic_order": "antiferromagnetic"}, "notes_on_the_results": {"notes": ["They are fitted to E = −Σ J e·e over pairs of unit vectors, so a positive J favours parallel spins. There are 4 couplings, out to 9.5 Å, which take in those of longer bonds. Of the couplings, 2 are too small to tell from none, and taken as none. The fit misses the energies by 0.04 meV per spin, where those energies span 6.1 meV per spin.", "All of one atom's couplings add up to: Mn +6.05 meV. In such a sum each counts as positive where it favours this order. In the model, parallel spins lie 5.9 meV per spin above this order, with the structure held.", "In the model this order is stable against every small turn, so no spiral, canting or other order lies lower.", "In one direction its order has next to no stiffness, since its layers or chains are hardly coupled or since couplings cancel, and a lone layer or chain of such spins never quite orders. So the Monte Carlo's figure is only an estimate: the temperature at which the order spreads across the finite sample that was simulated, or across one of its layers. Whether and where the real crystal orders would depend on its anisotropy and on quantum fluctuations, which are left out.", "The magnons are from linear spin-wave theory without anisotropy. The long waves' speed in the slowest direction couldn't be settled.", "The remaining notes are on the crystal's structure and ground state.", "Its volume ends 5% smaller than in the measured structure from which it began. The calculation leaves out thermal and zero-point expansion."]}, "run_times": {"this_property": ["r²SCAN+rVV10 single point, 14 runs (70 atoms, spin-polarised): from 12 s to 18 s (both of those: 18 k-points) on 16 vCPUs (AMD EPYC), summing to 3.6 min.", "UppASD, classical Heisenberg Monte Carlo temperature scan with the model's ground state and spin waves (2 spins and 4 couplings per cell, supercells of some thousands of spins): 28 s on 16 vCPUs (AMD EPYC).", "Together these used 66 vCPU-minutes."]}}